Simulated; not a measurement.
{"series": "The (41-54) twin boundary in hcp crystals", "what_changes": "the crystal", "about": "These values are gathered from the members' own records, and the series may have further members that aren't given here. A pair of members is compared in the methods that have both. The methods disagree on it if two put it in opposite orders, each by more than any stated margin, and it's otherwise too close to tell if one is within that margin. Signs are counted likewise. A percentage is null where the mean size is within the margin. Agreement between methods doesn't show that they're right.", "quantities": [{"quantity": "the boundary's energy, in J/m²", "methods_and_checks": [{"for": ["Co"], "about": "DFT at 0 K in the DFT code, on the lowest form that a search with potentials found, but for any that was set aside. The parted faces keep the boundary's repeat, with no larger reconstruction, and may keep part of the boundary. This sort missed its lab check, of clean boundaries in metals. The median of three of our higher-energy boundaries stood for a polycrystal. The energies were measured hot, and ours are at 0 K. Works of separation are unchecked."}, {"for": ["Ru"], "about": "DFT at 0 K in the DFT code, on the lowest form that a search with potentials found, but for any that was set aside. r²SCAN relaxed it, and PBEsol and RPBE are single points, scaled to their own bulk volumes. The parted faces keep the boundary's repeat, with no larger reconstruction, and may keep part of the boundary. This sort missed its lab check, of clean boundaries in metals. The median of three of our higher-energy boundaries stood for a polycrystal. The energies were measured hot, and ours are at 0 K. Works of separation are unchecked."}], "members": [{"member": "Co"}, {"member": "Ru", "r²SCAN": 2.171, "PBEsol": 2.309, "RPBE": 1.978}]}, {"quantity": "the work of separation, in J/m²", "methods_and_checks": [{"for": ["Co"], "about": "DFT at 0 K in the DFT code, on the lowest form that a search with potentials found, but for any that was set aside. The parted faces keep the boundary's repeat, with no larger reconstruction, and may keep part of the boundary. This sort missed its lab check, of clean boundaries in metals. The median of three of our higher-energy boundaries stood for a polycrystal. The energies were measured hot, and ours are at 0 K. Works of separation are unchecked."}, {"for": ["Ru"], "about": "DFT at 0 K in the DFT code, on the lowest form that a search with potentials found, but for any that was set aside. r²SCAN relaxed it, and PBEsol and RPBE are single points, scaled to their own bulk volumes. The parted faces keep the boundary's repeat, with no larger reconstruction, and may keep part of the boundary. This sort missed its lab check, of clean boundaries in metals. The median of three of our higher-energy boundaries stood for a polycrystal. The energies were measured hot, and ours are at 0 K. Works of separation are unchecked."}], "members": [{"member": "Co"}, {"member": "Ru", "r²SCAN": 4.6, "PBEsol": 4.91, "RPBE": 3.8}]}, {"quantity": "the excess volume, in Å³/Å²", "methods_and_checks": [{"for": ["Co"], "about": "DFT at 0 K in the DFT code, on the lowest form that a search with potentials found, but for any that was set aside. The parted faces keep the boundary's repeat, with no larger reconstruction, and may keep part of the boundary. This sort missed its lab check, of clean boundaries in metals. The median of three of our higher-energy boundaries stood for a polycrystal. The energies were measured hot, and ours are at 0 K. Works of separation are unchecked."}, {"for": ["Ru"], "about": "DFT at 0 K in the DFT code, on the lowest form that a search with potentials found, but for any that was set aside. r²SCAN relaxed it, and PBEsol and RPBE are single points, scaled to their own bulk volumes. The parted faces keep the boundary's repeat, with no larger reconstruction, and may keep part of the boundary. This sort missed its lab check, of clean boundaries in metals. The median of three of our higher-energy boundaries stood for a polycrystal. The energies were measured hot, and ours are at 0 K. Works of separation are unchecked."}], "members": [{"member": "Co"}, {"member": "Ru", "r²SCAN": 0.29}]}]}